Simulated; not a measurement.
{"formula": "Mg2CdTe3", "space_group": "Cc", "property": "second-order optical susceptibility", "method": {"name": "r²SCAN perturbation theory to third order, for the electrons at low frequency with the ions held, on the structure from r²SCAN+rVV10", "program": "The DFT code, with our own scripts for the figures over directions", "known_error": "In our tests on 17 crystals with gaps over 1.5 eV in r²SCAN, a main entry was typically 15% from the one measured with infrared light and at worst 3 times it, in NaNO₂, and small entries were far rougher."}, "notes": ["The response has local fields but no excitons, and keeps r²SCAN's own gap, which is about 2.4 eV on its k-mesh, though a mesh can miss the band edges.", "d is half of χ⁽²⁾, in Voigt's notation with x along a, y along b and z normal to both. Symmetry, and Kleinman's at low frequency, gives the entries that aren't listed, and all change sign in the inverted crystal.", "A powder's d is Kurtz and Perry's root mean square over orientations, which ignores phase matching. The largest d is a size, without its sign.", "The values leave out spin–orbit coupling.", "The remaining notes are on the crystal's structure and ground state.", "The gap in r²SCAN+rVV10 is typically 20 to 30% too narrow, by our tests.", "With spin–orbit coupling a gap in r²SCAN+rVV10 is usually too narrow, so it needn't be nearer the real one than the gap without."], "values": {"powder_d_pm_per_V": 18.1, "largest_d_with_pump_and_harmonic_polarised_alike_pm_per_V": 25.6, "light_polarised_for_that_d": "along z", "d_pm_per_V": {"d33": -25.6, "d12": -17.4, "d11": 17.1, "d32": 12.3, "d31": 12.0, "d13": 0.14}, "refractive_indices_for_light_polarised": {"along b": 2.371, "at θ = 85° from z and φ = 0° from x": 2.373, "at θ = 5° from z and φ = 180° from x": 2.379}, "miller_ratio_pm_per_V": 0.181}, "structure": {"cell": {"a": 7.914, "b": 13.713, "c": 7.921, "beta": 109.45}, "sites": [["Mg", "4a", 0, 0.0831, 0], ["Mg", "4a", 0.0017, 0.2495, 0.5001], ["Cd", "4a", 0.0016, 0.4161, 1.0007], ["Te", "4a", 0.3733, 0.0853, 0.122], ["Te", "4a", 0.3748, 0.2524, 0.6272], ["Te", "4a", 0.3806, 0.4166, 0.1272]], "relaxed_in": "r²SCAN+rVV10", "starting_structure": "a calculated one from the Alexandria database"}, "ground_state": {"method": "r²SCAN+rVV10", "program": "dft", "energy_above_hull_meV_per_atom": 2, "magnetic_order": "none"}, "notes_on_the_results": {"notes": ["Miller's ratio is the powder's d over the cube of the mean linear susceptibility. The run bounds its own numerical error at 0.01 pm/V in an entry of d."]}, "run_times": {"this_property": ["r²SCAN DFPT Raman tensors and χ⁽²⁾ with their ground state (12 atoms, 3×3×3 k-mesh, 5×5×5 k-mesh for the density and further k-points of its own for the field's response): 10 min on 16 vCPUs (AMD EPYC)."]}}